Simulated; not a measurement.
{"formula": "Sc2HI3", "space_group": "C2/m", "property": "band gap", "method": {"name": "HSE06, without phonons or spin–orbit coupling", "program": "dft", "known_error": "In our tests HSE06 left no gap in two magnets that are measured to have one of about 1 eV or more."}, "notes": ["The calculation keeps the crystal's symmetry, so it could miss a gap that needs orbitals or charges to order, or atoms to pair.", "The remaining notes are on the crystal's structure and ground state.", "Without a U, r²SCAN+rVV10 can turn an insulating oxide or halide with moments into a metal.", "r²SCAN+rVV10 can give a metal moments that are too large, or that the real one lacks, and can choose the wrong order."], "caution": "The crystal's structure or ground state is in some doubt; see the notes after the results.", "values": {"band_gap_eV": 0.0, "sizes_of_the_largest_moments_within_atomic_spheres_μB": {"Sc": 0.27}}, "structure": {"cell": {"a": 18.169, "b": 3.833, "c": 10.514, "beta": 110.14}, "sites": [["Sc", "4i", 0.0753, 0, 0.2444], ["Sc", "4i", 0.4253, 0, 0.0296], ["H", "4i", 0.4563, 0, 0.8585], ["I", "4i", 0.0814, 0, 0.756], ["I", "4i", 0.1983, 0, 0.1336], ["I", "4i", 0.3604, 0, 0.5441]], "relaxed_in": "r²SCAN+rVV10", "starting_structure": "a calculated one from the Alexandria database"}, "ground_state": {"method": "r²SCAN+rVV10", "program": "dft", "energy_above_hull_meV_per_atom": 36, "band_gap_eV": 0.0, "band_gap_with_spin_orbit_eV": 0.0, "magnetic_order": "antiferromagnetic", "kind_of_order_is_decided_in_this_method": false}, "notes_on_the_results": {"notes": ["The remaining notes are on the crystal's structure and ground state.", "The magnetic order is undecided, since the lowest states are too close to rank with confidence."]}, "run_times": {"this_property": ["HSE06 single point with band energies (24 atoms, 12 k-points, bands at 7 k-points, spin-polarised): 73 s on 32 vCPUs (Intel Xeon)."]}}